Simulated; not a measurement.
{"formula": "Y4Pd3Zn", "space_group": "Pmm2", "property": "orbital make-up of the electronic states", "method": {"name": "r²SCAN, with Löwdin's projections of the states", "program": "our DFT code", "known_error": "In our tests on 61 crystals, our DFT code and VASP agreed within 0.05 eV on a centre and 1 point on a share nine times in ten, but another choice of orbitals often changes a share by 10 to 60% of itself, and typically moves a centre by 0.1 eV, or by 0.3 for an early metal's d and 0.7 for a metal's p."}, "notes": ["Our DFT code projects the states on free atoms' orbitals, made orthogonal by Löwdin's method, and our own script averages over energy, so counts and shares are approximate.", "A shell's centre is the mean energy of the middle 80% of its filled states, over all its element's atoms, and its marks are the means around their 10% and 90% points. Its count includes its share of the bonds, so a formally empty shell has one too.", "In our tests against measurement (in arXiv:1505.05245 and arXiv:2007.11150), r²SCAN put the d states of Zn and Cd 1.6 to 3.2 eV too high.", "Energies are from the Fermi level, and states are counted down to −12 eV, or −17 for Y 4d and Zn 3d. A shell may have gaps between its marks, so its centre is a mean and needn't be a level. Weight in a distant band can pull a mark far out, and the centre too.", "Densities of states are of both spins, and are converged to about 5%, except beside narrow peaks and in dips. Those at the Fermi level are averaged over about 0.1 eV, so beside a steep edge they take in its tail.", "The rest of the states lies in shells that aren't named, such as most elements' outer s, or in no orbital, as between the atoms. Most metals' empty p shells aren't projected on, so their neighbours' counts and shares take in part of that weight.", "The d shell of Y is wide enough to take in part of the neighbours' states, so its weight in the filled states and at the Fermi level can be too high."], "values": {"filled_shells": {"Y 4d": {"electrons_per_atom": 2.0, "centre_eV": -2.03, "lower_mark_eV": -4.4, "upper_mark_eV": -0.2}, "Pd 4d": {"electrons_per_atom": 9.3, "centre_eV": -3.45, "lower_mark_eV": -4.2, "upper_mark_eV": -2.5}, "Zn 3d": {"electrons_per_atom": 9.9, "centre_eV": -7.37, "lower_mark_eV": -7.4, "upper_mark_eV": -7.3}}, "states_at_the_fermi_level_per_eV_per_atom": 0.59, "mean_states_per_eV_per_atom_in_ranges_from_the_fermi_level": {"−1.5 to 0 eV": 0.49, "−0.3 to 0 eV": 0.63, "0 to 0.3 eV": 0.65, "0 to 1.5 eV": 0.85}, "shares_at_the_fermi_level_percent": {"Y 4d": 67, "Pd 4d": 5, "the rest": 27}, "states_at_the_fermi_level_per_eV_per_atom_of_its_element": {"Y 4d": 0.8, "Pd 4d": 0.087, "Zn 3d": 0.01}}, "structure": {"cell": {"a": 3.76, "b": 4.514, "c": 10.66}, "sites": [["Y", "1a", 0, 0, 0], ["Y", "1b", 0, 0.5, 0.2854], ["Y", "1c", 0.5, 0, 0.5044], ["Y", "1d", 0.5, 0.5, 0.774], ["Pd", "1a", 0, 0, 0.7248], ["Pd", "1b", 0, 0.5, 0.5554], ["Pd", "1c", 0.5, 0, 0.2165], ["Zn", "1d", 0.5, 0.5, 0.0642]], "relaxed_in": "r²SCAN", "starting_structure": "a calculated one from the Alexandria database"}, "ground_state": {"method": "r²SCAN", "program": "our DFT code", "energy_above_hull_meV_per_atom": 2, "magnetic_order": "none"}, "notes_on_the_results": {"notes": ["Within 1.5 eV of the Fermi level the density of states, per eV and atom and averaged over about 0.1 eV, is highest (0.98) at the upper end of that range. Within 1.5 eV of the Fermi level it is lowest (0.17) at the lower end of that range."]}, "run_times": {"this_property": ["Our DFT code, r²SCAN single point with density of states (8 atoms, 320 k-points, 1,890-point k-mesh for the density of states): 70 s on 16 vCPUs (AMD EPYC)."]}}